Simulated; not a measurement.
{"property": "XPS core-level shifts at a defect", "host": "4H-SiC", "formula": "SiC", "space_group": "P6_3mc", "defect": "an interstitial Cu", "symbol": "Cu_i(+1)", "charge": 1, "series": ["Core-level shifts of Cu in 4H-SiC", "Core-level shifts of the host's atoms around an interstitial guest in 4H-SiC"], "method": "Every value is calculated by DFT, and not measured, in the plane-wave PAW program VASP 6.6.1. The cell has 160 sites, on a lattice from r²SCAN in our DFT code, with one mean-value k-point, a cutoff of 410 eV, a finer grid for the density than usual and the PAW files C, Cu and Si_GW. The start is the lowest state of this charge in an earlier search of many sites, shapes and spins, in r²SCAN and HSE06. Its relaxation is in the meta-GGA r²SCAN, as a closed shell. That state's bonds, charges and core levels are used to choose at most three atoms, within 5.5 Å of the defect. On that structure, r²SCAN, the screened hybrid HSE06 and the GGA PBEsol give each one's binding energy as the difference of two total energies (ΔSCF), without and with a whole core hole. Its electron leaves the cell, the valence electrons relax, and the atoms and the other core electrons are held. The hole has no spin, and there is no spin–orbit coupling. Such an energy holds a constant of the PAW file, so only its shift is given, from a reference in the same supercell. Our own code aligns each cell with the perfect one by its far atoms' core levels, and takes out the potential of a charged defect's images, as Kumagai and Oba's point charges (Phys. Rev. B 89, 195205) in the crystal's calculated static permittivity. Bader charges are from critic2, with the smooth valence density summed in the whole density's basins, so they can differ from all-electron ones. The warm-ups start from neutral atoms' density, which in a charged cell draws a harmless warning from VASP's mixer (BRMIX).", "definitions": "A positive shift is to a higher binding energy. It's that between two peaks of one sample, with one Fermi level, in the limit of few defects. A defect that moves the Fermi level also moves all the peaks together, which isn't counted. A charged defect's own potential is counted, with no screening by free carriers or by a nearby defect of the other sign. The initial-state part is from the Kohn–Sham core level in the ground state, and the screening part is the rest, which is negative where the electrons screen the hole better than at the reference. The final state is the one that an SCF with a closed shell reached, and there are no satellites, widths or intensities. Few atoms lie beside a dilute defect, so a shift doesn't show that its peak could be seen. A small v is a vacancy.", "lab_check": "This method missed its lab check, whose mark was a mean miss of 25%. On 36 shifts of a host's atom with one or two known bonds changed, r²SCAN's mean miss was 0.63 eV, or 56% of the measured shifts' mean size (59% in HSE06 and 52% in PBEsol). Of the 34 that were measured at 0.3 eV or more, it gave 33 the right sign and 1 almost no shift, but it gave the smaller shift of Si–H in silicon the wrong sign. All are lines of O, C, Si, Ge or As, so no metal's line was checked, and none was measured at a lone defect in a bulk crystal. They are of the same bond at a surface, at an interface or in a film, where its strain, screening and charge differ. Our shift was too large in 13 of the 14 where our defect was charged (mostly O–H), and too small in 15 of the 22 where it was neutral. On 6 shifts between two forms of a guest, mostly in heavily doped or implanted samples, r²SCAN's mean miss was 2.55 eV (89%), with every sign right. Most of that miss is from two shifts in SiO₂ between forms of opposite charge, which it made about 2.5 times too large.", "known_error": "In our tests in r²SCAN, a cell about twice as large moved 35 shifts at 16 charged defects by a mean 0.02 eV (1.5% of their mean size) and at most 0.08, and 12 shifts at 6 neutral ones by a mean 0.04 eV (6%) and at most 0.15, at a deep defect in silicon. A cutoff of 600 eV with harder PAW files for the light elements moved 20 shifts by a mean 0.01 eV (0.7%). Like atoms' core levels in the perfect cells differ by up to 0.04 eV, and mostly by under 0.01, so a shift of under 0.1 eV means little. Searching 47 defects again, with three times the random moves, found a state that was over 0.1 eV lower at 5 of their 154 stable charges (3%), all in oxides.", "notes": ["In our tests on a few gas molecules, the frozen core of this PAW file for Si made Si 2p shifts about 10% larger than all-electron ΔSCF's in PySCF with bonds to F or Cl, and about 20% with bonds to O."], "lines": [{"line": "Cu 2p", "atom": "Cu1", "which": "the defect's own Cu", "neighbours_in_r²SCAN": "4 C at 1.96 to 1.97 Å and 6 Si at 2.30 Å", "Bader_charge_in_r²SCAN_e": 0.26, "against": "the line of Cu_Si(-3) in the same crystal", "note": "With the hole in the reference the far atoms feel only part of the charge that they do of a hole in the perfect crystal (62% in PBEsol). So some charge may have fallen towards that hole, or another final state may lie close by, and this shift is less sure.", "shift_eV": {"r²SCAN": 4.81, "HSE06": 4.98, "PBEsol": 4.59}, "agreement_between_methods": "The three methods agree on the sign. They span 0.39 eV, or 8% of their mean size.", "parts_in_r²SCAN_eV": {"initial_state": 4.47, "screening": 0.34}, "alignment_and_images_included_in_r²SCAN_eV": 1.46, "reference_sites_in_r²SCAN": [{"neighbours": "4 C at 2.03 to 2.05 Å", "Bader_charge_e": 0.44}]}, {"line": "C 1s", "atom": "C2", "which": "the C whose bonds the defect changes most, or one of several such, which is on or near a site of its own, 2.0 Å from the nearest part of the defect", "neighbours_in_r²SCAN": "4 Si at 1.85 to 1.99 Å and 1 Cu at 1.96 Å", "Bader_charge_in_r²SCAN_e": -2.63, "against": "the line of C on the same kind of site in the perfect crystal", "shift_eV": {"r²SCAN": 0.87, "HSE06": 0.87, "PBEsol": 0.85}, "shift_from_the_mean_line_of_all_its_sites_eV": {"r²SCAN": 0.9, "HSE06": 0.89, "PBEsol": 0.87}, "agreement_between_methods": "The three methods agree on the sign. They span 0.02 eV, or 2% of their mean size.", "parts_in_r²SCAN_eV": {"initial_state": 1.07, "screening": -0.2}, "alignment_and_images_included_in_r²SCAN_eV": 0.42, "reference_sites_in_r²SCAN": [{"share": 0.5, "neighbours": "4 Si at 1.88 to 1.90 Å", "Bader_charge_e": -2.77, "shift_from_the_mean_eV": -0.03}, {"is_this_atom's": true, "share": 0.5, "neighbours": "4 Si at 1.89 Å", "Bader_charge_e": -2.77, "shift_from_the_mean_eV": 0.03}]}, {"line": "Si 2p", "atom": "Si9", "which": "the Si whose bonds the defect changes most, or one of several such, which is on or near a site of its own, 2.3 Å from the nearest part of the defect", "neighbours_in_r²SCAN": "4 C at 1.85 to 1.99 Å and 1 Cu at 2.30 Å", "Bader_charge_in_r²SCAN_e": 2.73, "against": "the line of Si on the same kind of site in the perfect crystal", "shift_eV": {"r²SCAN": 0.69, "HSE06": 0.71, "PBEsol": 0.67}, "shift_from_the_mean_line_of_all_its_sites_eV": {"r²SCAN": 0.67, "HSE06": 0.69, "PBEsol": 0.65}, "agreement_between_methods": "The three methods agree on the sign. They span 0.04 eV, or 6% of their mean size.", "parts_in_r²SCAN_eV": {"initial_state": 0.75, "screening": -0.06}, "alignment_and_images_included_in_r²SCAN_eV": 0.42, "reference_sites_in_r²SCAN": [{"is_this_atom's": true, "share": 0.5, "neighbours": "4 C at 1.88 to 1.89 Å", "Bader_charge_e": 2.77, "shift_from_the_mean_eV": -0.02}, {"share": 0.5, "neighbours": "4 C at 1.89 to 1.90 Å", "Bader_charge_e": 2.76, "shift_from_the_mean_eV": 0.02}]}], "structure_in_r²SCAN": {"shape": "One Cu lies between the sites, with 4 C at 1.96 to 1.97 Å and 6 Si at 2.30 Å.", "largest_force_eV_per_Å": 0.01, "triplet_above_the_closed_shell_at_this_structure_and_k_point_eV": 2.99, "nearest_and_most_shifted_atoms": {"columns": "atom, x, y and z (Å from the defect's middle), Bader charge (e), and initial-state shift (eV; C 1s, Cu 2p and Si 2p) from its own site in the perfect crystal, or for one of the defect's own atoms from its reference", "rows": ["Cu1 0.000 0.000 0.000 +0.26 +4.47", "C2 -1.604 -0.928 0.648 -2.63 +1.07", "C3 0.006 1.854 0.650 -2.63 +1.07", "C4 1.608 -0.923 0.650 -2.63 +1.07", "C5 0.004 0.000 -1.971 -2.64 +1.05", "Si6 -1.623 0.938 1.325 +2.71 +0.74", "Si7 0.002 -1.874 1.325 +2.71 +0.74", "Si8 1.628 0.939 1.326 +2.71 +0.73", "Si9 -1.620 -0.937 -1.342 +2.73 +0.75", "Si10 0.005 1.873 -1.341 +2.73 +0.74", "Si11 1.626 -0.935 -1.340 +2.73 +0.74", "C12 -3.102 1.792 0.618 -2.77 +0.41", "C13 0.002 -3.582 0.619 -2.78 +0.40", "C14 -1.554 2.683 -1.906 -2.77 +0.42", "C15 -3.102 0.007 -1.907 -2.77 +0.42", "C16 3.109 1.794 0.621 -2.77 +0.41"]}, "references": {"Cu_Si(-3)": "One Cu lies on a 4-fold site of Si, with 4 C at 2.03 to 2.05 Å. The site of Si that holds Cu is of kind 2 of 2, which has 4 C at 1.89 to 1.90 Å in the perfect crystal."}, "primitive_cell_Å": ["3.0779 0.0000 0.0000", "-1.5390 2.6655 0.0000", "0.0000 0.0000 10.0772"], "supercell_matrix": [[0, 4, 0], [2, -1, -1], [-5, -2, 0]], "nearest_image_Å": 12.3}, "run_times": ["r²SCAN relaxation in VASP, with core levels and a triplet's single point, 2 runs (160 to 161 atoms): 272 to 574 s each on 16 vCPUs (AMD EPYC).", "r²SCAN relaxation of the perfect cell in VASP, with core levels (160 atoms): 178 s on 16 vCPUs (AMD EPYC).", "r²SCAN single point in VASP, and its Bader charges in critic2, 3 runs (160 to 161 atoms): 403 to 433 s each on 16 vCPUs (AMD EPYC).", "r²SCAN single points without a core hole and with each, in VASP, from a semilocal warm-up, 4 runs (160 to 161 atoms): 603 to 877 s each on 16 vCPUs (AMD EPYC, Intel Xeon).", "HSE06 single point without a core hole, in VASP, from a semilocal warm-up, 3 runs (160 to 161 atoms): 486 to 778 s each on 16 vCPUs (AMD EPYC, Intel Xeon).", "HSE06 single point with a core hole, in VASP, from a semilocal warm-up, 8 runs (160 to 161 atoms): 405 to 3,973 s each on 16 vCPUs (AMD EPYC, Intel Xeon).", "PBEsol single points without a core hole and with each, in VASP, from a semilocal warm-up, 4 runs (160 to 161 atoms): 200 to 412 s each on 16 vCPUs (AMD EPYC).", "PBEsol single point without a core hole, in VASP, from a semilocal warm-up (160 atoms): 79 s on 16 vCPUs (AMD EPYC)."]}